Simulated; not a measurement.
{"formula": "Sr2Ni3CuSi2", "space_group": "P3m1", "property": "plasma frequency and Fermi velocity", "method": {"name": "r²SCAN", "program": "The DFT code and BoltzTraP2 26.3.1", "known_error": "In our tests on 28 metals, its plasma frequencies missed the measured ones by 13% in the median and were mostly too high, most of all in the magnets Fe and FeSn, at 1.7 and 2.6 times the measured."}, "notes": ["BoltzTraP2 interpolated the bands from 1103 irreducible k-points. The sums over the Fermi surface are at 300 K, without spin–orbit coupling. The plasma frequency is Drude's, unscreened. All electrons are taken to have one mean free path λ, which isn't calculated. Correlations that make electrons heavier are left out."], "structure": {"cell": {"a": 4.034, "c": 10.536}, "sites": [["Sr", "1a", 0, 0, 0], ["Sr", "1b", "1/3", "2/3", 0.4933], ["Ni", "1a", 0, 0, 0.2774], ["Ni", "1a", 0, 0, 0.716], ["Ni", "1b", "1/3", "2/3", 0.211], ["Cu", "1b", "1/3", "2/3", 0.782], ["Si", "1c", "2/3", "1/3", 0.2446], ["Si", "1c", "2/3", "1/3", 0.7347]], "relaxed_in": "r²SCAN", "starting_structure": "a calculated one from the Open Quantum Materials Database"}, "values": {"plasma_frequency_eV": 5.2, "rms_fermi_velocity_1e5_m_per_s": 6.6, "resistivity_times_mean_free_path_1e-16_ohm_m2": 12.6, "lowest_plasma_frequency_eV": 0.78, "highest_plasma_frequency_eV": 6.34, "resistivity_times_mean_free_path_along_best_axis_1e-16_ohm_m2": 8.49, "resistivity_times_mean_free_path_along_worst_axis_1e-16_ohm_m2": 366}, "ground_state": {"method": "r²SCAN", "program": "dft", "energy_above_hull_meV_per_atom": 8, "magnetic_order": "none"}, "notes_on_the_results": {"notes": ["The plasma frequency is 6.34 eV in the ab plane and 0.78 along c, with a root mean square of 5.20. On their own k-mesh, these sums have 0.44 states per eV and atom at the Fermi level.", "The resistivity times λ is 8.49 × 10⁻¹⁶ Ω m² in the ab plane and 366 along c, with a harmonic mean of 12.6."]}, "run_times": {"this_property": ["r²SCAN single point with band energies (8 atoms, 400 k-points, bands at 69 k-points): 21 s on 4 vCPUs (AMD EPYC).", "r²SCAN single point with band energies, 6 runs (8 atoms, 400 k-points): from 14 s (bands at 183 k-points) to 37 s (bands at 1,103 k-points) on 16 vCPUs (AMD EPYC), summing to 2.1 min.", "BoltzTraP2, band interpolation and Boltzmann transport, 4 runs (8 atoms, 5 bands): from 8 s (424 irreducible k-points) to 15 s (1,103 irreducible k-points) on 4 vCPUs, summing to 43 s.", "Together these used 38 vCPU-minutes."]}}